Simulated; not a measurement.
{"formula": "Na4Sc3MoO8", "space_group": "R-3m", "property": "refractive index and optical absorption", "method": {"name": "r²SCAN+U by independent particles, moved to HSE06's gap, without excitons, local fields, phonons or spin–orbit coupling", "program": "dft", "known_error": "We have no test on magnets, and in our tests on 54 other crystals with direct gaps over 1.2 eV, it missed the refractive index measured below the gap by 3% on average."}, "notes": ["In a magnet one shift for all transitions is crude, and those within an ion's own shell, which colour many such crystals, are missing.", "The onsets share the error of HSE06's gap. In our one test on a magnet of a 4d or 5d metal HSE06's gap was about 2 eV wider than the measured one, and in 44 magnetic insulators of 3d metals it missed by 0.7 eV on average.", "The remaining notes are on the crystal's structure and ground state.", "The gap in r²SCAN+U may be too narrow, but a U on Mo or W can also open a gap in a crystal that is really a metal.", "r²SCAN+U can choose the wrong magnetic order, or give one to a crystal that really has none."], "caution": "Some of these results are doubtful; see the notes after them.", "values": {"refractive_index_at_long_wavelengths": 1.97, "electronic_permittivity": 3.88, "refractive_index_at_589_nm": 2.02, "refractive_index_at_589_nm_by_polarisation": {"across c": 2.08, "along c": 1.92}, "birefringence_at_long_wavelengths": 0.14, "birefringence_at_589_nm": 0.164, "abbe_number": 23, "onset_of_direct_absorption_at_1_per_μm_eV": 3.4, "onset_above_band_gap_eV": 0.4, "onset_of_direct_absorption_at_10_per_μm_eV": 5.42, "direct_absorption_at_589_nm_per_μm": 0, "efficiency_of_an_ideal_solar_cell_0.5_μm_thick_by_direct_absorption_percent": 1.7}, "structure": {"cell": {"a": 6.319, "c": 16.183}, "sites": [["Na", "3a", 0, 0, 0], ["Na", "9e", 0.5, 0, 0], ["Sc", "9d", 0.5, 0, 0.5], ["Mo", "3b", 0, 0, 0.5], ["O", "6c", 0, 0, 0.2349], ["O", "18h", 0.1644, 0.8356, 0.0975]], "relaxed_in": "r²SCAN+U (U = 2.7 eV on Mo)", "starting_structure": "a calculated one from the Alexandria database"}, "ground_state": {"method": "r²SCAN+U", "program": "dft", "energy_above_hull_meV_per_atom": 0, "magnetic_order": "antiferromagnetic"}, "notes_on_the_results": {"notes": ["Every transition is moved down by 0.04 eV, which makes the least direct gap 3.19 eV, as in HSE06. The band gap in HSE06 is 2.99 eV, and without phonons nothing is absorbed between the two. The calculated cell, of 32 atoms, is nearly 8 copies of a smaller one, whose bands it folds together, so the least direct gap here may be an indirect gap of that smaller cell.", "The transition across r²SCAN+U's least direct gap is forbidden or nearly so: its Kane energy 2|p|²/m is under 0.01 eV. The first transition at that point whose mean Kane energy is 1 eV or more lies 2.24 eV higher.", "Some polarisation reaches 1 per μm at 3.37 eV, and at 3.50 eV all of them do, a spread of 0.13 eV. By axis, it is first reached at 3.38 eV across c and 3.49 eV along c.", "Up to 10 eV, the mean ε₂, smoothed by 0.1 eV, has peaks of 0.50 at 3.8 eV, 4.7 at 5.9 eV, 5.5 at 7.6 eV and 7.4 at 9.1 eV.", "Sunlight (AM1.5G) offers 1.9 mA/cm² above the band gap of 2.99 eV, of which a film 500 nm thick on a mirror, with no reflection at its front, absorbs 0.7 by direct transitions. With only the radiative loss of a perfect absorber with that gap, a film's efficiency would be 1.7%.", "The order of its spins splits polarisations that the given structure makes alike, so the spread of the onsets is unsure, and the birefringence may owe something to that order.", "HSE06 can hold up moments and open a false gap in a compound of a 4d or 5d metal that is really a metal, as many ruthenates and molybdates are."]}, "run_times": {"this_property": ["HSE06 single point with band energies (32 atoms, 24 k-points, bands at 6 k-points, spin-polarised): 69 s on 16 vCPUs (AMD EPYC).", "PBEsol+U single point (32 atoms, 8 k-points, spin-polarised): 16 s on 4 vCPUs (Intel Xeon).", "HSE06 single point (32 atoms, 24 k-points, spin-polarised): 62 s on 16 vCPUs (Intel Xeon).", "r²SCAN+U single point with independent-particle optics (32 atoms, 108 k-points, 257 bands, k·p interpolation between the k-points, spin-polarised): 3.0 min on 16 vCPUs (Intel Xeon).", "r²SCAN+U single point with independent-particle optics (32 atoms, 108 k-points, 1 k-point for the optics, 88 empty bands, spin-polarised): 69 s on 16 vCPUs (Intel Xeon).", "Together these used 1.7 vCPU-hours."]}}